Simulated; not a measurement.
{"formula": "BaPd2In5", "space_group": "Immm", "property": "Bader charges", "method": {"name": "r²SCAN, with Bader's analysis of the density", "program": "our DFT code", "known_error": "In our tests on over 100 crystals, our DFT code's and VASP's mean charges of an element differed by 0.01 e in the median, and by about 0.3 e at most, in perchlorates, where our DFT code's match a calculation with all the electrons."}, "notes": ["Sites are numbered by element in the order of the structure's list, and are given only where an element's atoms differ by 0.05 e or more.", "A Bader charge is not an oxidation state: in a salt it's usually smaller, and in an alloy it also counts how the atoms share the space.", "Our own script averages the atoms' charges, and gives any maximum of the density on a bond between two like atoms of a non-metal or metalloid to those atoms.", "Electrons between the atoms, as in an electride, count as an atom's unless the density has a maximum there."], "values": {"mean_charges_e": {"Ba": 1.27, "Pd": -0.95, "In": 0.13}, "charges_of_unlike_sites_e": {"In1": 0.18, "In2": 0.11}, "mean_basin_volumes_Å3": {"Ba": 28.5, "Pd": 23.4, "In": 24.1}}, "structure": {"cell": {"a": 4.484, "b": 7.948, "c": 10.982}, "sites": [["Ba", "2a", 0, 0, 0], ["Pd", "4j", 0.5, 0, 0.2626], ["In", "2d", 0.5, 0, 0.5], ["In", "8l", 0, 0.1933, 0.3449]], "relaxed_in": "r²SCAN", "starting_structure": "a calculated one from the Alexandria database"}, "ground_state": {"method": "r²SCAN", "program": "our DFT code", "energy_above_hull_meV_per_atom": 0, "magnetic_order": "none"}, "run_times": {"this_property": ["Our DFT code, r²SCAN single point with Bader charges (8 atoms, 540 k-points): 33 s on 4 vCPUs (AMD EPYC)."]}}